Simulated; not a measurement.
{"formula": "Ba2Fe3HP6O22", "space_group": "P-1", "property": "relaxed structure and formation energy", "method": {"name": "r²SCAN+U (U = 2.5 eV on Fe)", "program": "dft", "known_error": "On oxides and halides with a U in our tests, it missed measured formation enthalpies by 0.03 eV per atom and volumes by 1% on average. Its competing phases and elements may have used any of our builds. Put on one zero, their energies agreed within 0.13 meV per atom in nine of ten, but about one magnetic run in fifty ended in another state."}, "notes": ["A learned potential took the relaxation's first steps, and DFT finished it. No distortion of lower symmetry was looked for, except any that an order of spins or orbitals brings, so the crystal may be unstable against one.", "The hull is built from a list of measured and predicted phases of these elements, in the same method. Most of those were relaxed by a learned potential and then loosely by DFT, which in a few left the potential's cell as it was.", "The energies of the metals with a U, and of O₂, F₂ and Cl₂, each have a shift that is fitted to measured formation enthalpies.", "A label such as Fe1 counts that element's sites, in the structure's order.", "The formation energy is relative to bcc Ba, Fe's fitted energy, H₂ molecules, black P (measured enthalpies usually start from red P or else from white P, which lies higher) and O₂'s fitted energy.", "Our list of phases has no other structure of this formula, so none was compared.", "Its gap is called direct or indirect in the zone of the magnetic cell, which is twice as large as the crystal's primitive cell and folds its bands.", "In our tests on oxides, the gap in r²SCAN with a U missed measured ones by 0.5 eV on average, and was about as often too wide as too narrow.", "r²SCAN+U can choose the wrong magnetic order, or give one to a crystal that really has none."], "values": {"formation_energy_eV_per_atom": -2.499, "energy_above_hull_meV_per_atom": 0, "band_gap_eV": 2.86, "gap_is_direct": false, "least_direct_gap_eV": 2.88, "density_g_per_cm3": 3.74, "volume_Å3_per_atom": 12.81, "magnetic_order": "antiferromagnetic", "kind_of_order_is_decided_in_this_method": true, "net_moment_μB_per_formula_unit": 0.0, "dimensions_of_bonding": 3, "is_polar": false, "nearest_neighbours_Å": {"H–O": 1.19, "P–O": 1.5, "Fe–O": 1.92, "Ba–O": 2.71}, "neighbours": {"Ba": "8 O at 2.71 to 2.99 Å [1 more O at 3.28 Å]", "Fe1 and Fe2": "6 O at 1.92 to 2.10 Å [FeO₆ octahedron, angles 83 to 95°]", "H": "2 O at 1.19 Å (180° apart)", "P1, P2 and P3": "4 O at 1.50 to 1.60 Å", "O1, O5 and O10": "1 P at 1.50 to 1.51 Å and 1 Fe at 1.92 to 1.97 Å (P–O–Fe 136 to 153°)", "O2, O3, O4, O7 and O11": "1 P at 1.53 to 1.54 Å, 1 Fe at 1.99 to 2.06 Å (P–O–Fe 125 to 139°) and 1 Ba at 2.71 to 2.96 Å", "O6": "1 P at 1.53 Å and 3 Ba (1 at 2.77, 1 at 2.91 and 1 at 2.99 Å)", "O8": "2 P at 1.60 Å (131° apart)", "O9": "1 H at 1.19 Å, 1 P at 1.57 Å and 1 Fe at 2.10 Å (P–O–Fe 146°)"}, "shortest_distances_of_other_pairs_Å": {"Ba–Fe": 3.9}, "lowest_mixture_of_other_formulas": [{"formula": "BaFe2(P2O7)2", "space_group": "P-1", "share_of_atoms": 0.549, "formation_energy_eV_per_atom": -2.502, "structure_is_from": "the Materials Project"}, {"formula": "Ba2Fe(HP2O7)(P2O7)", "space_group": "P1", "share_of_atoms": 0.216, "formation_energy_eV_per_atom": -2.64, "structure_is_from": "the Materials Project"}, {"formula": "Fe4(PO4)3(OH)3", "space_group": "C2/c", "share_of_atoms": 0.163, "formation_energy_eV_per_atom": -1.977, "structure_is_from": "the Materials Project"}, {"formula": "Ba2P2O7", "space_group": "Pnma", "share_of_atoms": 0.072, "formation_energy_eV_per_atom": -3.112, "structure_is_from": "the Materials Project"}], "energy_above_that_mixture_meV_per_atom": -10}, "structure": {"cell": {"a": 4.866, "b": 7.919, "c": 11.316, "alpha": 89.01, "beta": 89.5, "gamma": 87.13}, "sites": [["Ba", "2i", 0.2665, 0.9962, 0.3245], ["Fe", "1a", 0, 0, 0], ["Fe", "2i", 0.276, 0.5065, 0.2949], ["H", "1h", 0.5, 0.5, 0.5], ["P", "2i", 0.1839, 0.7033, 0.5506], ["P", "2i", 0.238, 0.3018, 0.8439], ["P", "2i", 0.4759, 0.2416, 0.0766], ["O", "2i", 0.0235, 0.4368, 0.8098], ["O", "2i", 0.0801, 0.32, 0.3777], ["O", "2i", 0.1301, 0.1232, 0.8491], ["O", "2i", 0.1406, 0.6794, 0.417], ["O", "2i", 0.2287, 0.7967, 0.9589], ["O", "2i", 0.2732, 0.8831, 0.5702], ["O", "2i", 0.3118, 0.0822, 0.0927], ["O", "2i", 0.3272, 0.3524, 0.9741], ["O", "2i", 0.4067, 0.5631, 0.5871], ["O", "2i", 0.4552, 0.3418, 0.1889], ["O", "2i", 0.4944, 0.3007, 0.7651]], "relaxed_in": "r²SCAN+U (U = 2.5 eV on Fe)", "before_relaxation": {"source": "a calculated one from the Materials Project", "space_group": "P-1", "cell": {"a": 4.92, "b": 8.002, "c": 11.423, "alpha": 89.27, "beta": 89.28, "gamma": 87.14}, "sites": [["Ba", "2i", 0.2675, 0.9952, 0.3246], ["Fe", "1a", 0, 0, 0], ["Fe", "2i", 0.2754, 0.5065, 0.2949], ["H", "1h", 0.5, 0.5, 0.5], ["P", "2i", 0.1845, 0.7041, 0.5512], ["P", "2i", 0.2371, 0.3008, 0.8434], ["P", "2i", 0.4745, 0.2428, 0.0755], ["O", "2i", 0.0208, 0.4344, 0.8101], ["O", "2i", 0.0786, 0.3189, 0.3764], ["O", "2i", 0.1315, 0.122, 0.8488], ["O", "2i", 0.141, 0.6788, 0.4179], ["O", "2i", 0.231, 0.7967, 0.9603], ["O", "2i", 0.2714, 0.8844, 0.5704], ["O", "2i", 0.3087, 0.0849, 0.0928], ["O", "2i", 0.3267, 0.3532, 0.9731], ["O", "2i", 0.4085, 0.5651, 0.587], ["O", "2i", 0.4557, 0.3445, 0.1873], ["O", "2i", 0.4916, 0.3005, 0.7635]]}}, "notes_on_the_results": {"notes": ["Through its 8 O, Ba shares edges with 2 Ba, 2 Fe and 2 P, and corners with 2 Ba, 1 Fe and 4 P. Through its 6 O, Fe1 shares edges with 2 Ba, and corners with 6 P. Through its 6 O, Fe2 shares an edge with 1 Ba, and corners with 1 Ba and 6 P. Through its 4 O, P1 shares edges with 2 Ba, and corners with 1 Ba and 3 Fe. Through its 4 O, P2 shares corners with 2 Ba, 3 Fe and 1 P (P–O–P 131°). Through its 4 O, P3 shares corners with 1 Ba, 3 Fe and 1 P (P–O–P 131°).", "The relaxed crystal is itself among the listed phases, one from the Materials Project, and the Materials Project or the COD lists a sample in its space group.", "Occupations of the d shells' natural orbitals, out of 1 for each spin, with U = 2.5 eV on Fe: Fe1, majority 1.00 × 2, 0.99 × 3 and minority 0.24, 0.22, 0.10, 0.08, 0.06; Fe2, majority 1.00 × 2, 0.99 × 3 and minority 0.22, 0.21, 0.10, 0.09, 0.07."]}, "run_times": {"relaxation_and_ground_state": ["The learned potential PET-OMat, first guess at the structure, which DFT may not use (34 atoms): 12 s on 4 vCPUs (Intel Xeon).", "r²SCAN+U single point, 28 runs: from 10 s (34 atoms, 24 k-points, light settings) to 83 s (68 atoms, 48 k-points, spin-polarised) on 16 vCPUs, summing to 11 min.", "r²SCAN+U relaxation (34 atoms, 20 k-points, spin-polarised, 7 steps): 31 s on 16 vCPUs (AMD EPYC).", "r²SCAN+U single point with band energies, 2 runs (68 atoms, 48 k-points, spin-polarised): 2.4 min (bands at 42 k-points) and 2.6 min (bands at 56 k-points) on 16 vCPUs (AMD EPYC).", "Together these used 4.5 vCPU-hours."]}}